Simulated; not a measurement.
{"film": "Rh", "face": "Rh(100)", "precursor": "Rh(C2H4)2(acac)", "co_reactants": ["H2O"], "abbreviations": {"Hacac": "acetylacetone (enol), C5H8O2", "acac": "acetylacetonate, C5H7O2"}, "about": "A calculated cycle of thermal atomic layer deposition (ALD), in growth on one face of the film itself, so it says nothing of nucleation on another material. Its values are calculated, and use a measurement only where they say so. The precursor and the process may never have been tried, and volatility wasn't calculated. * marks an adsorbed species, (g) a gas and (s) a solid. Formulas show which atoms are joined, and no multiple bonds.", "caveat": "In rev-vdW-DF2's tests of this slab with Cl, CO and an adatom, a finer k-mesh than the energies' moved an energy of adsorption by up to 0.01 eV (0.6%), a wider cell (where the site was the same) by 0.007 eV (0.4%), and more held layers by 0.02 eV (1.1%), where the percentages are of those energies' mean size.", "series": ["Thermal ALD on Rh(100) with H2O, in which the metal's precursor changes", "Thermal ALD on Rh(100) from Rh(C2H4)2(acac), in which the co-reactant changes", "Thermal ALD from Rh(C2H4)2(acac) and H2O, in which the film or its face changes"], "conditions": "Rh(C2H4)2(acac) at 10 Pa for 2 s, then H2O at 100 Pa for 10 s, each followed by 5 s in vacuum.", "method": {"slab": "The slab was cut from the crystal at rev-vdW-DF2's lattice (a = 3.811 Å), and is 7.6 Å thick, with its lowest 60% of atoms held. In rev-vdW-DF2 its surface energy is 14% above that of the lowest face that was tried, (111).", "dft": "Plane-wave PAW DFT in our DFT code. Each adsorbed fragment and each step was calculated alone on a slab about 11 to 14 Å wide. Learned potentials proposed poses and paths, and rev-vdW-DF2 gave the structures and the adsorbates' harmonic vibrations. r²SCAN+rVV10, optB88-vdW and RPBE are single points on those. optB88-vdW is close kin to rev-vdW-DF2, so their agreement shows little. RPBE has no dispersion, and can leave a molecule unbound on those structures, which acts as a false barrier to its landing, so its kinetics means little for bulky precursors.", "network": "The steps were listed by rule: the loss of each ligand, the scissions of small fragments, chosen transfers of H and of ligands, and the ways to volatile products. A step outside that list may be faster. A metal complex or silane that any of our cycles doses is taken only in the pose in which it lands, even where a step makes it on the face. Some have a form that is lower by 0.2 to about 2 eV, so such a step can be far too slow. A larger ligand breaks down only by the one or two routes that a rough search with the learned potential PET-MAD found easiest, and takes H in one order. That choice matters: for one Ru precursor, adding other cycles' carbon fragments cut the growth 7 to 600 times, and the precursor's own deposition thousands of times.", "rates": "Harmonic transition-state theory, on the adsorbates' own modes less a saddle's lowest, with those under 50 cm⁻¹ raised to that, and ideal gases with their full entropy. There's no tunnelling, and equivalent paths count once. Diffusion and a molecule's landing in its adsorbed state are assumed to have no barrier. An atom joins or leaves a solid, with no barrier, as a bare adatom. On a flat face a lone one usually lies well above the solid, so the last ligand may leave more easily at a real step or island. A metal atom can also do so with one of the face's O, as at a kink, and in a further run with one halogen. Either can give etching, which may or may not be real. Where DFT's layers of a compound film's own elements, or of Al or Zn, gather into islands, atoms also pass straight between those and the solids, which can speed etching as well as growth, though a step's values are a lone adatom's. Other atoms first have to leave theirs.", "simulation": "Our own mean-field rate equations, with 15 sites a nm² and nothing fitted to measurements, ran from the clean face for up to 100 cycles. Residues can go on building up for thousands, so even a growth that isn't marked as still changing may later fall, or stop. By-products never return, one with a metal, Si or B but no C or H leaves no faster than its vapour pressure in that functional allows (where it isn't also a reactant, and the calculated solids and 100 Pa of O2 can make it up; RPBE's is often many powers of ten above the others', and can give false etching), and the face keeps its structure. In a cycle, residues stay on top and block the face, and a solid that their chemical potentials favour is only noted. The precursor was also run by itself, on the steps that all its cycles on this face share, and once more with its metal's carbides, nitrides, oxides and phosphides free to grow and one atomic layer of the film within reach. Any carbon of its own can also become graphite, with no barrier, in a third such run, and in no other. In those three its own O, and its N except on a nitride, are crowded as its other fragments are. No other solid has a surface of its own, so the model can miss the growth of an oxide that ends a real window. The cycles ended sooner only where they repeated exactly, or were very slow to integrate. Any others are marked as still changing if their deposit varied by over 5% plus 0.005 atoms a nm² in the last 30, unless they swing. A swing's mean can depend on the time steps. Bare foreign adatoms that are under 1e-20 a site name no solid, unless the face also holds islands of them, or bare carbon chains.", "crowding": "A fragment's binding weakens as in DFT's layers of it, or of one with the same two or more atoms other than H, and steeply beyond the densest, which a small cell can make too sharp for a large ligand. Any other, and NH3, is raised by the layer's spreading pressure times its van der Waals footprint, and if it's volatile by at most its binding. Any attraction in DFT's layers is left out, unless single atoms gather into islands. A gas with a calculated vapour pressure counts as volatile above 1e-4 Pa, a sharp switch that can itself start or stop the growth. Only this cycle's own layers lend their curves, so another cycle on this face may crowd the same fragment differently. A molecule that may lie on top of the layer takes almost no room, so one that evaporates slowly can pile up past a layer. A metal complex's saddle is raised as its reactants are, and any other by the mean of its two sides. There are no hydrogen bonds between unlike species, so NH3 and H2O are hindered too much. In 5678 of our rev-vdW-DF2 calculations of a fragment or a saddle in a layer of another, made after this rule was chosen, the mean rise was 0.52 eV, and 0.80 eV by this rule, whose mean error was 0.50 eV (77% of the rises' mean size). 40% of those layers were of O, CO, Cl or F, and 75% on pure metals. A full layer can jam, since a step's products need their whole size in it, which can give a false lack of growth. Growth can be very sensitive to those sizes: making one residue 7% smaller cut one cycle's a hundredfold, and giving fragments that differ only in H their own sizes, in place of one, moved some onsets by over 200 K, in several functionals alike. The model also assumes that H crowds only H, that bare metal atoms crowd only each other, that a co-reactant's own O, N, halogen, Si, B, Al or Zn species crowd only each other (but for O beside a halide or oxide precursor), and that all the rest crowd each other. In DFT's layers those groups do crowd each other. The assumption stands in for a real layer's defects and for reactions on top of it, so the groups' amounts can add up to more than a real face holds. One further run has a single group. Where a layer was calculated in two cells, and its lone fragment binds more strongly in the wider one than in the narrower, that gain is left out, as is any smaller repulsion."}, "checks_against_measurements": ["This model missed our pass mark against published processes (70% of each outcome right, and temperatures within 50 K, better than guessing their median and 75% in order). So did an earlier version, whose cases guided its changes. It ran at its own doses, on flat faces, and is fitted to no case, but wasn't built blind to any. Growth counted, self-limited or not, at any temperature that the paper tried, unless one foreign solid stayed favoured. The figures are rev-vdW-DF2's. Its new cases are too few for a pass. Of 6 processes that grew the metal, it grew it in 3, but all of those are just old cases with one more dose. In 6 that grew an oxide or a nitride, it grew no metal, but nothing else either. For 7 precursors, its temperatures of decomposition were a mean 219 K from the published ones (42% of the absolute temperature; +162 K with its sign), or 120 K (23%; +40 K) if their carbon can become graphite, against 85 K for guessing their median. Many of the published ones are only upper bounds, and one is disputed. On the old cases, which are no test of the changes, it grew the metal in 19 of the 24 that did (RPBE in 4, and rev-vdW-DF2 in 2 if every adsorbate crowds every other), and wrongly in 3 of the 11 that didn't. It was off by 78 K (16%; +58 K) in 18 lowest reported temperatures of growth, against 47 K for guessing, and by 267 K (50%; +255 K) in 8 of decomposition, or 126 K (24%; +37 K) with graphite, against 86 K. Temperatures outside 50 to 650 °C count as those ends, and without graphite 9 of the 15 precursors didn't decompose below 650 °C. Most of the processes that grew the metal burn the ligands of Ru, Rh or Ir, and none confirms the model's growth from a chloride, or of a silicide or an aluminide.", "The model also missed our pass mark on published processes for Co, Cu, Ni, Pt, W and four nitrides, with no silicide or aluminide among them. They were listed beforehand, but the model was then changed after runs on closely related cycles, and a few weren't calculated. In rev-vdW-DF2 it grew the metal in 13 of 15 that did (7 if every adsorbate crowds every other, and 4 in RPBE), though two of those were only a Cu precursor's own decomposition. The count stayed at 13 until more of nitrogen's steps were added, which made it 14, but that came after these results had been seen, so the gain is no test. It grew the metal in just 2 of 12 more that had been set aside as poorer tests. It grew a conducting nitride in 2 of 10 that did, and only from 450 °C. Of 28 that gave an oxide, another nitride or nothing, it wrongly grew the conductor in 11 (4 with that crowding), and nothing in 14. With O₂ or O₃ as the only co-reactant, all 12 processes of Co, Cu, Ni and W really gave oxides, but it gave the metal in 7. It was off by a mean 122 K (23% of the absolute temperature; +89 K with its sign) in 11 lowest reported temperatures of growth, most of all on the nitrides, against 79 K for guessing their median. In 11 temperatures of decomposition, many only bounds and none on Cu or Ni, it was off by 264 K (51%; +264 K), or 135 K (26%; +84 K) with graphite, against 66 K. Those figures count as 650 °C the 2 that didn't grow below that, and the 7 that didn't decompose (1 with graphite).", "Against the tabulated enthalpies of 26 whole reactions of 12 precursors (halides, carbonyls and RuO₄), for each molecule of precursor, the mean absolute error was 1.57 eV (47% of the mean size) in rev-vdW-DF2, 1.59 (47%) in r²SCAN+rVV10, 1.94 (57%) in optB88-vdW and 1.76 (52%) in RPBE. Every one was too far uphill in every method, so the methods' spread doesn't show this error. VASP repeated three of them in all but RPBE, and was a further 0.05 to 0.36 eV uphill (2% to 13% of the error). In rev-vdW-DF2, 93 differences between them of over 0.3 eV (5.1 on average) were 15% off, and 95% had the right sign. So rev-vdW-DF2 missed our pass mark (0.5 eV and 15%). For 3 that burn two precursors' ligands, the mean absolute error was 5.53 eV (8.9% of the mean size) in rev-vdW-DF2, 4.46 (7.1%) in r²SCAN+rVV10, 5.67 (9.1%) in optB88-vdW and 4.88 (7.8%) in RPBE. So rev-vdW-DF2 missed our pass mark (the same).", "Against 15 barriers of small molecules on Ru, Rh, Ir and NiAl, derived from measurements (three are those of functionals that match molecular beams, one of them RPBE), the mean absolute error was 0.41 eV (46% of the mean size) in rev-vdW-DF2, 0.50 (55%) in r²SCAN+rVV10, 0.35 (39%) in optB88-vdW and 0.16 (18%) in RPBE. On average rev-vdW-DF2 put the 7 from the gas 0.56 eV (77%) too low, the 5 splittings on the surface 0.29 eV (31%) too low and the 3 recombinations 0.28 eV (22%) too high. In rev-vdW-DF2, 29 differences between them of over 0.2 eV (0.87 on average) were 58% off, and 86% had the right sign. So rev-vdW-DF2 missed our pass mark (0.2 eV and 25%, with differences under 50% off and 85% right in sign). RPBE met it. Trends between faces are barely tested. No measured case had a halogen, a precursor or a large ligand, or was on Mo or a silicide.", "Against 9 binding energies of H, O and small molecules on Ru, Rh and Ir, derived from measurements, the mean absolute error was 0.33 eV (29% of the mean size) in rev-vdW-DF2, 0.49 (43%) in r²SCAN+rVV10, 0.33 (29%) in optB88-vdW and 0.29 (25%) in RPBE. In rev-vdW-DF2, all of them were too strong. RPBE's error is mostly that of NH₃ and two alkanes, which it binds too weakly or not at all. In rev-vdW-DF2, 7 differences between them of over 0.2 eV (0.61 on average) were 25% off, and 100% had the right sign. So rev-vdW-DF2 missed our pass mark (0.2 eV and 25%, with differences under 50% off and 85% right in sign). Trends between faces are barely tested. No measured case had a halogen, a precursor or a large ligand, or was on Mo or a compound."], "this_network": {"fragments": 54, "steps": {"with a saddle": 81, "with no saddle on their lowest proposed path": 1}, "layers": 12}, "how_steps_are_given": "Each functional's list is the reaction energy and the barrier (electronic, in eV), and log10 of the rate constant per second at 200, 300 and 400 °C. All are for the bare face, and count from reactants that lie apart, so crowding changes them. A rate is the constant times each reactant's coverage, and a landing's is for one site at its dose's pressure. The bonds and the prefactor are rev-vdW-DF2's, and the prefactor goes with the electronic barrier at 300 °C. The lists of fastest steps rank only scissions, chosen transfers and desorption, and not additions or most other reverse steps, which may be faster.", "cycle": {"simulation": "rev-vdW-DF2's at 325 °C", "outcome": "self-limited growth", "its last cycle's balance for each Rh atom, to two figures, without traces but with side reactions, which an endless supply of gas can make huge": "Rh(C2H4)2(acac)(g) + 15 H2O(g) → Rh(s) + 0.14 C2H4(g) + 8.2 CO2(g) + 0.57 CO(g) + 22 H2(g)", "route": "One closed route along that cycle's net flows, for one unit of Rh. Others run beside it, so its net reaction needn't be the balance.", "net": {"reaction": "Rh(C2H4)2(acac)(g) + 16 H2O(g) → Rh(s) + 9 CO2(g) + 47/2 H2(g)", "electronic energy, and free energy at 200, 300 and 400 °C with each gas at 1 bar, in eV": {"rev-vdW-DF2": [7.76, -4.47, -6.15, -7.88], "r²SCAN+rVV10": [9.78, -2.45, -4.13, -5.86], "optB88-vdW": [7.01, -5.23, -6.9, -8.63], "RPBE": [6.9, -5.33, -7.01, -8.74]}, "agreement": "The functionals agree on the sign at 300 °C, where they differ by up to 2.88 eV, or 48% of its mean size.", "by_other_methods": {"about": "Enthalpy at 298 K, partly from measurement. The gases and the solid's free atoms are in each method, in Gaussians, with rev-vdW-DF2's vibrations. The atoms condense by their elements' measured enthalpies of sublimation (CRC Handbook, 2000), and a compound forms from its elements in rev-vdW-DF2. It has no spin–orbit coupling, whose lowering of a heavy atom would put deposition further downhill. No rate or simulation uses it. Against the tabulated enthalpies of 12 reductions of gaseous halides and oxides by H₂, the mean absolute error was 0.46 eV (20% of the mean size) in ωB97M-V, 0.55 (23%) in ωB97M(2) and 0.35 (15%) in CCSD(T). So ωB97M-V missed our pass mark (0.5 eV and 15%). On the 26 reactions by which the slabs' methods were checked, the mean absolute error was 0.72 eV (21% of the mean size) in ωB97M-V, 0.85 (25%) in ωB97M(2) and 0.32 (9.4%) in CCSD(T). On the 3 that burn ligands, the mean absolute error was 1.68 eV (2.7% of the mean size) in ωB97M-V, 1.68 (2.7%) in ωB97M(2) and 0.32 (2.1%) in CCSD(T) (on the 1 that gave a value). No scored case had Rh or Ir.", "enthalpy_at_25_°C_eV": {"CCSD(T)": 6.54, "ωB97M-V": 6.31, "ωB97M(2)": 6.09}}}, "doses": [{"dose": "Rh(C2H4)2(acac)", "sum": "Rh(C2H4)2(acac)(g) + 2 O* → Rh(s) + 2 CO2(g) + 15/2 H2(g) + 7 C*", "steps": [{"step": "Rh(C2H4)2(acac)(g) → Rh(C2H4)2(acac)*", "rev-vdW-DF2": [-3.04, 0.0, 3.7, 3.7, 3.6], "r²SCAN+rVV10": [-3.74, 0.0, 3.7, 3.7, 3.6], "optB88-vdW": [-2.97, 0.0, 3.7, 3.7, 3.6], "RPBE": [-0.08, 0.0, -2.0, -2.2, -2.3]}, {"step": "Rh(C2H4)2(acac)* → Rh(C2H4)(acac)* + C2H4*", "note": "Its top is the highest of several saddles.", "rev-vdW-DF2": [-0.91, 0.12, 11.8, 12.0, 12.2], "r²SCAN+rVV10": [-0.93, 0.16, 11.4, 11.7, 11.9], "optB88-vdW": [-0.92, 0.1, 12.0, 12.2, 12.4], "RPBE": [-1.07, 0.14, 11.7, 11.9, 12.1], "bonds_at_the_saddle": "Rh–C 2.13 Å", "log10_prefactor": 13.1}, {"step": "Rh(C2H4)(acac)* → Rh(C2H4)* + acac*", "rev-vdW-DF2": [0.17, 0.47, 8.1, 9.0, 9.6], "r²SCAN+rVV10": [0.22, 0.44, 8.4, 9.2, 9.8], "optB88-vdW": [0.16, 0.46, 8.3, 9.1, 9.7], "RPBE": [-0.02, 0.5, 7.7, 8.7, 9.3], "bonds_at_the_saddle": "Rh–O 2.85 Å", "log10_prefactor": 13.1}, {"step": "acac* → CH3C(O)CHC(CH2)O* + H*", "rev-vdW-DF2": [-0.43, 0.29, 10.1, 10.4, 10.6], "r²SCAN+rVV10": [-0.61, 0.18, 11.2, 11.3, 11.4], "optB88-vdW": [-0.36, 0.39, 9.0, 9.5, 9.8], "RPBE": [-0.03, 0.65, 6.2, 7.2, 7.9], "bonds_at_the_saddle": "C–H 1.43 Å", "log10_prefactor": 12.9}, {"step": "CH3C(O)CHC(CH2)O* → CH2C(O)CHC(CH2)O* + H*", "rev-vdW-DF2": [-0.44, 0.26, 11.3, 11.6, 11.8], "r²SCAN+rVV10": [-0.57, 0.2, 12.0, 12.2, 12.3], "optB88-vdW": [-0.39, 0.34, 10.5, 10.9, 11.2], "RPBE": [-0.29, 0.38, 10.1, 10.6, 10.9], "bonds_at_the_saddle": "C–H 1.41 Å", "log10_prefactor": 13.9}, {"step": "CH2C(O)CHC(CH2)O* → CH2C(O)CHC(CH)O* + H*", "rev-vdW-DF2": [0.24, 0.77, 6.3, 7.6, 8.4], "r²SCAN+rVV10": [0.24, 0.81, 6.0, 7.2, 8.1], "optB88-vdW": [0.32, 0.86, 5.4, 6.8, 7.8], "RPBE": [0.25, 0.78, 6.3, 7.5, 8.4], "bonds_at_the_saddle": "C–H 1.61 Å", "log10_prefactor": 14.3}, {"step": "CH2C(O)CHC(CH)O* → CH2C(O)CHC(C)O* + H*", "rev-vdW-DF2": [-0.04, 0.64, 8.2, 9.2, 9.9], "r²SCAN+rVV10": [-0.04, 0.69, 7.6, 8.7, 9.5], "optB88-vdW": [0.03, 0.71, 7.4, 8.6, 9.4], "RPBE": [-0.2, 0.48, 9.8, 10.6, 11.1], "bonds_at_the_saddle": "C–H 1.42 Å", "log10_prefactor": 14.8}, {"step": "CH2C(O)CHC(C)O* → CH2C(O)CHCO* + C*", "rev-vdW-DF2": [-1.03, 0.89, 4.2, 5.8, 6.9], "r²SCAN+rVV10": [-1.3, 0.89, 4.2, 5.8, 6.9], "optB88-vdW": [-0.93, 0.95, 3.6, 5.3, 6.5], "RPBE": [-0.67, 1.0, 3.0, 4.8, 6.1], "bonds_at_the_saddle": "C–C 1.82 Å", "log10_prefactor": 13.6}, {"step": "CH2C(O)CHCO* → CHC(O)CHCO* + H*", "rev-vdW-DF2": [0.38, 0.96, 4.5, 6.1, 7.2], "r²SCAN+rVV10": [0.39, 1.02, 3.9, 5.6, 6.7], "optB88-vdW": [0.45, 1.05, 3.6, 5.3, 6.5], "RPBE": [0.35, 0.94, 4.8, 6.3, 7.3], "bonds_at_the_saddle": "C–H 1.59 Å", "log10_prefactor": 14.5}, {"step": "CHC(O)CHCO* → CC(O)CHCO* + H*", "rev-vdW-DF2": [0.04, 0.68, 7.7, 8.8, 9.6], "r²SCAN+rVV10": [0.02, 0.72, 7.3, 8.5, 9.3], "optB88-vdW": [0.1, 0.74, 7.0, 8.3, 9.1], "RPBE": [-0.12, 0.53, 9.3, 10.1, 10.7], "bonds_at_the_saddle": "C–H 1.46 Å", "log10_prefactor": 14.8}, {"step": "CC(O)CHCO* → OCCHCO* + C*", "rev-vdW-DF2": [-0.56, 0.8, 5.5, 7.0, 8.0], "r²SCAN+rVV10": [-0.67, 0.82, 5.3, 6.8, 7.9], "optB88-vdW": [-0.52, 0.84, 5.2, 6.7, 7.8], "RPBE": [-0.46, 0.9, 4.5, 6.1, 7.3], "bonds_at_the_saddle": "C–C 2.14 Å", "log10_prefactor": 14.0}, {"step": "OCCHCO* → CHCO* + CO*", "rev-vdW-DF2": [-0.97, 0.23, 11.4, 11.8, 12.1], "r²SCAN+rVV10": [-0.96, 0.31, 10.6, 11.2, 11.5], "optB88-vdW": [-0.96, 0.26, 11.1, 11.6, 11.9], "RPBE": [-1.18, 0.07, 13.0, 13.1, 13.1], "bonds_at_the_saddle": "C–C 1.78 Å", "log10_prefactor": 13.9}, {"step": "Rh(C2H4)* → Rh* + C2H4*", "rev-vdW-DF2": [0.1, 8.7, 9.4, 9.8], "r²SCAN+rVV10": [0.07, 0.32, 9.3, 9.8, 10.2], "optB88-vdW": [0.1, 0.38, 8.6, 9.3, 9.7], "RPBE": [0.33, 0.65, 5.8, 6.9, 7.7], "bonds_at_the_saddle": "Rh–C 3.19 Å", "log10_prefactor": 12.6}, {"step": "C2H4* → CH2CH* + H*", "times": "2", "rev-vdW-DF2": [-0.2, 0.38, 10.0, 10.4, 10.7], "r²SCAN+rVV10": [-0.32, 0.3, 10.9, 11.2, 11.4], "optB88-vdW": [-0.06, 0.52, 8.5, 9.2, 9.7], "RPBE": [0.02, 0.57, 8.0, 8.8, 9.3], "bonds_at_the_saddle": "C–H 1.56 Å", "log10_prefactor": 13.8}, {"step": "CHCO* → CO* + CH*", "rev-vdW-DF2": [-1.21, 0.3, 10.0, 10.5, 10.9], "r²SCAN+rVV10": [-1.34, 0.27, 10.3, 10.7, 11.1], "optB88-vdW": [-1.17, 0.36, 9.4, 10.0, 10.4], "RPBE": [-1.23, 0.3, 10.0, 10.5, 10.8], "bonds_at_the_saddle": "C–C 1.59 Å", "log10_prefactor": 13.1}, {"step": "CH2CH* → C2H2* + H*", "times": "2", "rev-vdW-DF2": [-0.6, 0.1, 12.7, 12.8, 12.9], "r²SCAN+rVV10": [-0.66, 0.09, 12.8, 12.9, 12.9], "optB88-vdW": [-0.59, 0.12, 12.4, 12.6, 12.7], "RPBE": [-0.56, 0.12, 12.5, 12.6, 12.7], "bonds_at_the_saddle": "C–H 1.51 Å", "log10_prefactor": 13.6}, {"step": "C2H2* → CHC* + H*", "times": "2", "rev-vdW-DF2": [0.09, 6.3, 7.5, 8.4], "r²SCAN+rVV10": [-0.01, 0.75, 6.7, 7.9, 8.7], "optB88-vdW": [0.17, 0.86, 5.4, 6.9, 7.9], "RPBE": [0.16, 0.84, 5.7, 7.1, 8.1], "bonds_at_the_saddle": "C–H 1.54 Å", "log10_prefactor": 14.5}, {"step": "CHC* → CH* + C*", "times": "2", "rev-vdW-DF2": [-0.84, 1.13, 1.2, 3.2, 4.6], "r²SCAN+rVV10": [-0.97, 1.11, 1.4, 3.4, 4.8], "optB88-vdW": [-0.72, 1.21, 0.3, 2.5, 4.0], "RPBE": [-0.74, 1.21, 0.4, 2.5, 4.1], "bonds_at_the_saddle": "C–C 1.92 Å", "log10_prefactor": 13.1}, {"step": "CO* + O* → CO2*", "times": "2", "rev-vdW-DF2": [0.68, 0.94, 2.1, 3.9, 5.1], "r²SCAN+rVV10": [0.67, 1.07, 0.8, 2.8, 4.1], "optB88-vdW": [0.71, 0.95, 2.0, 3.8, 5.0], "RPBE": [0.76, 0.96, 2.0, 3.7, 5.0], "bonds_at_the_saddle": "O–C 1.75 Å", "log10_prefactor": 12.1}, {"step": "CO2* → CO2(g)", "times": "2", "rev-vdW-DF2": [0.43, 0.43, 11.8, 12.6, 13.1], "r²SCAN+rVV10": [0.75, 0.75, 8.4, 9.8, 10.7], "optB88-vdW": [0.4, 0.4, 12.2, 12.9, 13.1], "RPBE": [-0.47, 0.0, 13.0, 13.1, 13.1], "log10_prefactor": 16.4}, {"step": "CH* → C* + H*", "times": "3", "rev-vdW-DF2": [-0.2, 0.64, 7.6, 8.6, 9.3], "r²SCAN+rVV10": [-0.31, 0.61, 8.0, 9.0, 9.6], "optB88-vdW": [-0.14, 0.74, 6.7, 7.8, 8.7], "RPBE": [-0.11, 0.73, 6.7, 7.9, 8.7], "bonds_at_the_saddle": "C–H 1.39 Å", "log10_prefactor": 14.3}, {"step": "2 H* → H2*, with no saddle by assumption", "times": "15/2", "note": "Many starts of H2* fell apart as they relaxed on the learned potential PET-MAD, so the simulation lets it split and rejoin with no saddle, beside any path that has one. DFT didn't test that.", "reaction_energy_eV": {"rev-vdW-DF2": 0.99, "r²SCAN+rVV10": 1.2, "optB88-vdW": 0.89, "RPBE": 0.8}}, {"step": "H2* → H2(g)", "times": "15/2", "rev-vdW-DF2": [0.05, 0.05, 11.3, 11.2, 11.2], "r²SCAN+rVV10": [0.08, 0.08, 11.0, 11.0, 11.0], "optB88-vdW": [0.07, 0.07, 11.1, 11.1, 11.1], "RPBE": [-0.05, 0.0, 12.4, 12.1, 11.9], "log10_prefactor": 11.7}, {"step": "Rh* → Rh(s)", "reaction_energy_eV": {"rev-vdW-DF2": -0.83, "r²SCAN+rVV10": -0.84, "optB88-vdW": -0.76, "RPBE": -0.67}}]}, {"dose": "H2O", "sum": "16 H2O(g) + 7 C* → 7 CO2(g) + 16 H2(g) + 2 O*", "steps": [{"step": "H2O(g) → H2O*", "times": "16", "rev-vdW-DF2": [-0.52, 0.0, 5.3, 5.2, 5.2], "r²SCAN+rVV10": [-0.65, 0.0, 5.3, 5.2, 5.2], "optB88-vdW": [-0.53, 0.0, 5.3, 5.2, 5.2], "RPBE": [-0.12, 0.0, 4.3, 4.3, 4.4]}, {"step": "CO2* → CO2(g)", "times": "7", "values": "as above"}, {"step": "H2* → H2(g)", "times": "16", "values": "as above"}, {"step": "H2O* + O* → 2 OH*", "times": "16", "rev-vdW-DF2": [-0.34, 0.0, 11.4, 11.2, 11.1], "r²SCAN+rVV10": [-0.41, 0.0, 11.3, 11.2, 11.0], "optB88-vdW": [0.0, 11.6, 11.4, 11.2], "RPBE": [-0.29, 0.0, 10.9, 10.8, 10.7], "bonds_at_the_saddle": "O–H 1.03 Å, H–O 1.56 Å", "log10_prefactor": 11.2}, {"step": "OH* → H* + O*", "times": "32", "rev-vdW-DF2": [0.03, 0.86, 5.6, 6.9, 7.8], "r²SCAN+rVV10": [-0.03, 0.95, 4.7, 6.1, 7.2], "optB88-vdW": [0.06, 0.92, 5.0, 6.4, 7.4], "RPBE": [0.17, 0.95, 4.6, 6.1, 7.1], "bonds_at_the_saddle": "O–H 1.44 Å", "log10_prefactor": 14.5}, {"step": "C* + O* → CO*", "times": "7", "rev-vdW-DF2": [-0.24, 1.76, -6.1, -2.8, -0.5], "r²SCAN+rVV10": [-0.05, 1.95, -8.1, -4.5, -2.0], "optB88-vdW": [1.76, -6.1, -2.8, -0.5], "RPBE": [-0.64, 1.67, -5.1, -2.0, 0.2], "bonds_at_the_saddle": "C–O 1.87 Å", "log10_prefactor": 12.6}, {"step": "CO* + O* → CO2*", "times": "7", "values": "as above"}, {"step": "2 H* → H2*, with no saddle by assumption", "times": "16", "values": "as above"}]}]}, "competing_reactions": {"fastest_steps_of_each_reactant_and_ligand": {"Rh(C2H4)2(acac)*": [{"step": "Rh(C2H4)2(acac)* → Rh(C2H4)(acac)* + C2H4*", "values": "as above"}, {"step": "Rh(C2H4)2(acac)* → Rh(CH3C(O)CHC(CH2)O)(C2H4)2* + H*", "rev-vdW-DF2": [-0.5, 0.56, 8.1, 8.9, 9.5], "r²SCAN+rVV10": [-0.6, 0.5, 8.8, 9.4, 9.9], "optB88-vdW": [-0.47, 0.63, 7.3, 8.3, 8.9], "RPBE": [-0.35, 0.7, 6.7, 7.7, 8.5], "bonds_at_the_saddle": "C–H 1.49 Å", "log10_prefactor": 13.8}, {"step": "Rh(C2H4)2(acac)* → Rh(C2H4)2* + acac*", "note": "Its top is the highest of several saddles.", "rev-vdW-DF2": [-0.73, 5.9, 7.3, 8.3], "r²SCAN+rVV10": [-0.75, 0.91, 4.6, 6.3, 7.4], "optB88-vdW": [-0.7, 0.76, 6.3, 7.6, 8.6], "RPBE": [-0.92, 0.54, 8.6, 9.5, 10.2], "bonds_at_the_saddle": "Rh–O 3.25 Å", "log10_prefactor": 14.3}, {"step": "Rh(C2H4)2(acac)* → Rh(C2H4)2(acac)(g)", "rev-vdW-DF2": [3.04, 3.04, -12.9, -7.2, -3.1], "r²SCAN+rVV10": [3.74, 3.74, -20.3, -13.3, -8.4], "optB88-vdW": [2.97, 2.97, -12.1, -6.5, -2.6], "RPBE": [0.08, 0.08, 13.0, 13.1, 13.1], "log10_prefactor": 19.6}], "H2O*": [{"step": "H2O* + O* → 2 OH*", "values": "as above"}, {"step": "H2O* → H2O(g)", "rev-vdW-DF2": [0.52, 0.52, 9.7, 10.5, 11.0], "r²SCAN+rVV10": [0.65, 0.65, 8.3, 9.3, 10.0], "optB88-vdW": [0.53, 0.53, 9.6, 10.4, 10.9], "RPBE": [0.12, 0.12, 13.0, 13.1, 13.1], "log10_prefactor": 15.0}, {"step": "acac* + H2O* → Hacac* + OH*", "rev-vdW-DF2": [-0.34, 0.13, 10.4, 10.3, 10.3], "r²SCAN+rVV10": [-0.41, 0.08, 10.9, 10.7, 10.7], "optB88-vdW": [-0.33, 0.14, 10.2, 10.2, 10.2], "RPBE": [-0.12, 0.52, 6.2, 6.9, 7.4], "bonds_at_the_saddle": "O–H 1.21 Å, O–H 1.25 Å", "log10_prefactor": 11.4}], "C2H4*": [{"step": "C2H4* → CH2CH* + H*", "values": "as above"}, {"step": "C2H4* → C2H4(g)", "rev-vdW-DF2": [1.43, 1.43, 1.3, 3.9, 5.6], "r²SCAN+rVV10": [1.67, 1.67, -1.2, 1.8, 3.9], "optB88-vdW": [1.4, 1.4, 1.7, 4.2, 5.9], "RPBE": [0.66, 0.66, 9.5, 10.6, 11.4], "log10_prefactor": 16.5}, {"step": "C2H4* → 2 CH2*", "rev-vdW-DF2": [0.19, 1.16, 1.0, 3.0, 4.4], "r²SCAN+rVV10": [-0.02, 1.15, 1.1, 3.1, 4.5], "optB88-vdW": [0.45, 1.23, 0.2, 2.4, 3.9], "RPBE": [0.47, 1.29, -0.3, 1.9, 3.5], "bonds_at_the_saddle": "C–C 2.04 Å", "log10_prefactor": 13.2}], "acac*": [{"step": "acac* → CH3C(O)CHC(CH2)O* + H*", "values": "as above"}, {"step": "acac* + H2O* → Hacac* + OH*", "values": "as above"}]}, "the_precursor_alone": {"about": "One dose and purge of the precursor on the clean face at 400 °C, in rev-vdW-DF2's simulation.", "gases_given_off_less_taken_up_per_nm2": {"H2(g)": 9.6, "CO(g)": 2.9, "Rh(C2H4)2(acac)(g)": -1.4, "C2H4(g)": 0.54}, "left_on_each_nm2": {"C*": 8.9}, "one_of_its_routes": "Rh(C2H4)2(acac)(g) → Rh(s) + 2 C2H4(g) + 2 CO(g) + 7/2 H2(g) + 3 C*", "steps": [{"step": "Rh(C2H4)2(acac)(g) → Rh(C2H4)2(acac)*", "values": "as above"}, {"step": "Rh(C2H4)2(acac)* → Rh(C2H4)(acac)* + C2H4*", "values": "as above"}, {"step": "Rh(C2H4)(acac)* → Rh(C2H4)* + acac*", "values": "as above"}, {"step": "acac* → CH3C(O)CHC(CH2)O* + H*", "values": "as above"}, {"step": "CH3C(O)CHC(CH2)O* → CH2C(O)CHC(CH2)O* + H*", "values": "as above"}, {"step": "CH2C(O)CHC(CH2)O* → CH2C(O)CHC(CH)O* + H*", "values": "as above"}, {"step": "CH2C(O)CHC(CH)O* → CH2C(O)CHC(C)O* + H*", "values": "as above"}, {"step": "CH2C(O)CHC(C)O* → CH2C(O)CHCO* + C*", "values": "as above"}, {"step": "CH2C(O)CHCO* → CHC(O)CHCO* + H*", "values": "as above"}, {"step": "CHC(O)CHCO* → CC(O)CHCO* + H*", "values": "as above"}, {"step": "CC(O)CHCO* → OCCHCO* + C*", "values": "as above"}, {"step": "OCCHCO* → CHCO* + CO*", "values": "as above"}, {"step": "Rh(C2H4)* → Rh* + C2H4*", "values": "as above"}, {"step": "CHCO* → CO* + CH*", "values": "as above"}, {"step": "C2H4* → C2H4(g)", "times": "2", "values": "as above"}, {"step": "CO* → CO(g)", "times": "2", "rev-vdW-DF2": [2.12, 2.12, -6.1, -2.3, 0.3], "r²SCAN+rVV10": [2.33, 2.33, -8.4, -4.2, -1.3], "optB88-vdW": [2.06, 2.06, -5.5, -1.8, 0.7], "RPBE": [1.66, 1.66, -1.3, 1.7, 3.7], "log10_prefactor": 16.3}, {"step": "CH* → C* + H*", "values": "as above"}, {"step": "2 H* → H2*, with no saddle by assumption", "times": "7/2", "values": "as above"}, {"step": "H2* → H2(g)", "times": "7/2", "values": "as above"}, {"step": "Rh* → Rh(s)", "values": "as above"}]}, "by_thermodynamics": {"about": "Each reactant's most favourable overall reaction by itself or with the film, whatever its rate, among the calculated solids and this network's gases, by rev-vdW-DF2's free energy at 300 °C.", "Rh(C2H4)2(acac)": {"reaction": "Rh(C2H4)2(acac)(g) → Rh(s) + 17/4 C(s) + CO2(g) + 15/4 CH4(g)", "electronic energy, and free energy at 200, 300 and 400 °C with each gas at 1 bar, in eV": {"rev-vdW-DF2": [-3.92, -6.36, -6.82, -7.26], "r²SCAN+rVV10": [-3.89, -6.33, -6.79, -7.23], "optB88-vdW": [-3.87, -6.32, -6.78, -7.22], "RPBE": [-3.81, -6.25, -6.71, -7.15]}, "agreement": "The functionals agree on the sign at 300 °C, where they differ by up to 0.11 eV, or 2% of its mean size."}, "H2O": "none"}, "decomposition_in_the_gas": {"method": "Single points in Gaussian bases in our DFT code, on PBE0-D3(BJ) structures, for the single steps that a search with the learned potential OrbMol-v2 found likeliest. Saddles have transition-state theory's rates, and bonds that break without one a ceiling, from rejoining at every collision. The rates are for 10 Pa of the vapour in 100 Pa of N2, and are forward ones alone, so less is lost where the products rejoin. Surfaces, chains and routes of several steps aren't counted, and can be far faster. Against 5 measured rates of silanes' and aluminium alkyls' eliminations at high pressure, the rates were off by a mean factor of 18.1 in ωB97M-V, 19.8 in PBE0-D3(BJ) and 86.0 in r²SCAN-D4. As free-energy barriers, in ωB97M-V, 8 differences between them of over 0.2 eV (0.68 on average) were 29% off, and 100% had the right sign. So ωB97M-V missed our pass mark (tenfold, with differences under 50% off and 85% right in sign). No transition metal's rate was checked, nor the slowing at low pressure. These rates aren't in the simulation.", "Rh(C2H4)2(acac)": {"fastest_at_400_°C": "Rh(C2H4)2(acac) → Rh(C2H4)(acac) + C2H4", "log10 of a ceiling on the calculated channels' forward rate per second at 200, 300 and 400 °C": {"ωB97M-V": [1.4, 4.4, 6.1], "PBE0-D3(BJ)": [0.0, 3.3, 5.5], "r²SCAN-D4": [-1.6, 2.0, 4.5], "ωB97M(2)": [-1.4, 2.2, 4.6], "CCSD(T)": [-1.0, 2.5, 4.9]}}, "H2O": {"fastest_at_400_°C": "H2O → OH + H", "log10 of a ceiling on the calculated channels' forward rate per second at 200, 300 and 400 °C": {"ωB97M-V": [-45.4, -36.0, -29.4], "PBE0-D3(BJ)": [-44.1, -35.0, -28.5], "r²SCAN-D4": [-44.1, -34.9, -28.5], "ωB97M(2)": [-45.7, -36.3, -29.6], "CCSD(T)": [-45.7, -36.3, -29.6]}}}}, "simulated_growth": {"about": "Simulated every 25 °C. Growth is the metal's atoms a nm² in the last cycle, and counts from 0.15. It's unlimited, as in chemical vapour deposition, if it's over 30 or if a dose of the precursor by itself still deposits over a quarter as much after 200 to 1,900 s of it, on the shared steps, which lack any traps or routes that this cycle's add. That deposit may then still be changing, by tenfold or more. What one reactant deposits otherwise is named at about that share, and etching is a net loss of the metal. Such rates assume an endless supply of gas. Self-limited growth needn't be saturated, since the cycle may clear the residues that stop a reactant by itself. A window is where growth is self-limited, the metal's share of the deposit is within 9 at.% of the film's, the precursor doesn't go on depositing with its residues, and no foreign solid is named. One is named only if it's favoured at the end of every dose (in unlimited growth, of the precursor's), among the elements and the incomplete set of compounds, nearly all binary, that were calculated. The face also has to hold over one atom a nm² of each of its foreign elements, even if only in whole ligands, so a solid may be favoured within a window too. Of several, the one that gains most for each of its atoms is named, though another may be more stable. Where the cycles swing, and no solid passes that test in all of them, one that passes it in over half of them is named. All four functionals put every checked deposition from a halide, a carbonyl or RuO4 too far uphill, by about half of its enthalpy's mean size, so a lack of growth, or etching, may be false even where they agree.", "doubt": "The precursor's carbon has no sink in the model's main runs, so any that stays shuts the face, and limits the growth by assumption. A lack of deposition by the precursor alone, or a window's upper end, is therefore no sign that it's stable. In the other limit, if its carbon can also become graphite with no barrier, which may be too easy, the precursor alone first goes on depositing at 175 °C in rev-vdW-DF2. Only bare C atoms and chains become graphite, so any other fragments can jam the face, and delay that by over 100 K. Near or below the simulated amounts of O*, DFT's layers rebuild the face or react, so their saturation is unsure, and a real face may go on reacting. Whether rev-vdW-DF2 has a window rests on which adsorbates are assumed to crowd each other.", "rev-vdW-DF2": {"outcomes": {"50 to 175 °C": "no growth of Rh, with solid C favoured", "200 °C": "self-limited growth, with solid C favoured", "225 to 650 °C": "self-limited growth"}, "°C": [100, 150, 200, 250, 300, 350, 400], "Rh in a cycle": [0, 0.017, 0.22, 1.0, 1.4, 1.4, 1.4], "Rh from the precursor alone, with no sink for its carbon": [0, 0, 0, 0, 0, 0, 0], "Rh from the precursor alone, if its residues can form solids, and its carbon graphite, with no barrier": [0.0074, 0.067, 3.6, 60, 470, 2500, 12000], "still_changing_in_the_last_cycle": "125 °C", "C left in broken ligands by its first dose": [15, 15, 12, 10, 9.5, 9.2, 8.9], "at_175_°C_where_the_cycles_give_no_growth": {"left_on_each_nm2": {"O*": 7.8, "C*": 6.3, "CHC*": 0.42}, "most_limiting_step": "CH* + O* → HCO*, in the dose and purge of H2O. Its barrier on the bare face is 1.26 eV. Made ten times faster both ways, it raises the growth a few cycles later from 0.066 to 0.22, the most of 32 tried that pile up no residue. Over the last 20 of 200 more cycles the mean growth is 0.21 with that haste, and 0.066 without."}}, "r²SCAN+rVV10": {"outcomes": {"50 to 175 °C": "no growth of Rh, with solid C favoured", "200 to 225 °C": "no growth of Rh", "250 to 650 °C": "self-limited growth"}, "°C": [100, 150, 200, 250, 300, 350, 400], "Rh in a cycle": [0, 0.0054, 0.039, 0.34, 1.1, 1.4, 1.4], "Rh from the precursor alone, with no sink for its carbon": [0, 0, 0, 0, 0, 0, 0], "Rh from the precursor alone, if its residues can form solids, and its carbon graphite, with no barrier": [0, 0.011, 0.34, 6.9, 88, 840, 4500], "still_changing_in_the_last_cycle": "150 °C", "C left in broken ligands by its first dose": [15, 15, 15, 12, 10, 9.4, 9.0], "at_225_°C_where_the_cycles_give_no_growth": {"left_on_each_nm2": {"O*": 7.7, "C*": 6.5}, "most_limiting_step": "CH* + O* → HCO*, in the dose and purge of H2O. Its barrier on the bare face is 1.40 eV. Made ten times faster both ways, it raises the growth a few cycles later from 0.11 to 0.4, the most of 29 tried that pile up no residue. Over the last 20 of 200 more cycles the mean growth is 0.4 with that haste, and 0.11 without."}}, "optB88-vdW": {"outcomes": {"50 to 150 °C": "no growth of Rh, with solid C favoured", "175 °C": "self-limited growth, with solid C favoured", "200 to 650 °C": "self-limited growth"}, "°C": [100, 150, 200, 250, 300, 350, 400], "Rh in a cycle": [0, 0.11, 0.76, 1.4, 1.6, 1.4, 1.5], "Rh from the precursor alone, with no sink for its carbon": [0, 0, 0, 0, 0, 0, 0], "Rh from the precursor alone, if its residues can form solids, and its carbon graphite, with no barrier": [0.0072, 0.27, 6.8, 160, 1400, 8300, 35000], "C left in broken ligands by its first dose": [15, 15, 12, 11, 10, 9.4, 9.0], "at_150_°C_where_the_cycles_give_no_growth": {"left_on_each_nm2": {"O*": 7.8, "CHC*": 5.6, "C*": 1.1}}}, "RPBE": {"outcomes": {"50 to 650 °C": "no growth of Rh"}, "°C": [100, 150, 200, 250, 300, 350, 400], "Rh in a cycle": [0, 0, 0, 0.011, 0.013, 0.013, 0.013], "Rh from the precursor alone, with no sink for its carbon": [0, 0, 0, 0, 0, 0, 0], "Rh from the precursor alone, if its residues can form solids, and its carbon graphite, with no barrier": [0, 0, 0, 0, 0, 0, 0], "C left in broken ligands by its first dose": [0.1, 0.082, 0.064, 0.041, 0.039, 0.039, 0.039], "at_400_°C_where_the_cycles_give_no_growth": {"left_on_each_nm2": {"O*": 7.8}, "most_limiting_step": "Rh(C2H4)2(acac)* → Rh(C2H4)(acac)* + C2H4*, in the dose and purge of Rh(C2H4)2(acac). Its barrier on the bare face is 0.14 eV. Made ten times faster both ways, it raises the growth a few cycles later from 0.013 to 0.074, the most of 23 tried that pile up no residue. Over the last 20 of 200 more cycles the mean growth is 0.074 with that haste, and 0.013 without."}}, "rev-vdW-DF2, if every adsorbate crowds every other": {"50 to 325 °C": "no growth of Rh, with solid C favoured", "350 °C": "self-limited growth, with solid C favoured", "375 to 450 °C": "no growth of Rh", "475 to 500 °C": "self-limited growth, with solid C favoured", "525 to 650 °C": "self-limited growth"}}, "one_simulated_cycle": {"about": "Cycle 3 of rev-vdW-DF2's simulation at 325 °C, on each nm². Only the largest amounts are given.", "doses": [{"dose": "Rh(C2H4)2(acac)", "gases_given_off_less_taken_up": {"H2O(g)": 6.2, "H2(g)": 3.8, "CO2(g)": 2.1, "Rh(C2H4)2(acac)(g)": -1.4, "C2H4(g)": 0.2}, "left_after_its_purge": {"C*": 8.3, "CHC*": 0.51}}, {"dose": "H2O", "gases_given_off_less_taken_up": {"H2(g)": 27, "H2O(g)": -27, "CO2(g)": 9.4, "CO(g)": 0.013}, "left_after_its_purge": {"O*": 8.4}}]}, "simulated_window_up_to_400_°C": {"rev-vdW-DF2": "225 to 400 °C", "r²SCAN+rVV10": "250 to 400 °C", "optB88-vdW": "200 to 400 °C", "RPBE": "none", "agreement": "The functionals disagree on whether there is one.", "rev-vdW-DF2, if every adsorbate crowds every other": "none", "what the precursor's own deposition leaves of each window if its carbon can also become graphite with no barrier": {"rev-vdW-DF2": "none", "r²SCAN+rVV10": "none", "optB88-vdW": "none"}, "caveat": "Within rev-vdW-DF2's window, a long dose of the precursor by itself favours solid C. It might go on decomposing on that solid, which the model can't show, so a real window may end far lower.", "solids_within_a_cycle": "At 325 °C rev-vdW-DF2 favours solid C after Rh(C2H4)2(acac), by 0.66 eV an atom. The model keeps such atoms on top, for another dose to remove, so a real film may be less pure, or that solid.", "self-limited growth, without the window's other conditions": {"rev-vdW-DF2": "200 to 400 °C", "r²SCAN+rVV10": "250 to 400 °C", "optB88-vdW": "175 to 400 °C", "RPBE": "none"}}}